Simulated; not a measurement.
{"formula": "Ca(BH4)2", "space_group": "P4_2/m", "property": "second-order optical susceptibility", "method": {"name": "the symmetry of the structure as r²SCAN relaxed it, within 0.03 Å", "program": "dft", "known_error": "It is exact for that structure, but the relaxation can lose a weak distortion, and can't find one that the starting structure's symmetry forbids."}, "notes": ["The remaining notes are on the crystal's structure and ground state.", "The gap in r²SCAN is typically 20 to 30% too narrow, by our tests."], "caution": "The crystal's structure or ground state is in some doubt; see the notes after the results.", "structure": {"cell": {"a": 6.685, "c": 4.373}, "sites": [["Ca", "2c", 0, 0.5, 0], ["B", "4j", 0.2792, 0.1844, 0], ["H", "4j", 0.0981, 0.1734, 0], ["H", "4j", 0.3336, 0.0111, 0], ["H", "8k", 0.2733, 0.6599, 0.2742]], "relaxed_in": "r²SCAN", "starting_structure": "a calculated one from the Materials Project"}, "values": {"powder_d_pm_per_V": 0.0, "largest_d_with_pump_and_harmonic_polarised_alike_pm_per_V": 0.0}, "ground_state": {"method": "r²SCAN", "program": "dft", "energy_above_hull_meV_per_atom": 9, "magnetic_order": "none"}, "notes_on_the_results": {"notes": ["It is zero, since the crystal has an inversion centre.", "The remaining notes are on the crystal's structure and ground state.", "The crystal's relaxation began in space group P-4 with 22 atoms in the primitive cell, and ended within 0.03 Å of the higher symmetry of space group P4_2/m.", "The crystal lies 9 meV per atom above another structure of this formula, one from the Materials Project in space group Fddd."]}}